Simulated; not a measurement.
{"formula": "La3Au9In2", "space_group": "Immm", "property": "electric field gradients and quadrupole couplings", "method": {"name": "r²SCAN", "program": "dft", "known_error": "These runs use's own PAW data, which differ from the ground state's."}, "notes": ["The gradients are for atoms at rest. Vzz is the tensor's principal value of largest size. A coupling is the size of eQVzz/h, for the isotope's tabulated quadrupole moment Q (Stone, IAEA, INDC(NDS)-0833, 2021). A site's number counts its element's sites in the structure's order.", "Spin–orbit coupling is left out, which can move the gradients at and beside Au and In. In our tests it moved some heavy elements' by next to nothing, and Bi's in Bi₂Se₃ by over half."], "caution": "Some of these results are doubtful; see the notes after them.", "structure": {"cell": {"a": 4.675, "b": 9.614, "c": 14.008}, "sites": [["La", "2a", 0, 0, 0], ["La", "4i", 0, 0, 0.2848], ["Au", "2d", 0.5, 0, 0.5], ["Au", "8l", 0, 0.2929, 0.1404], ["Au", "8l", 0, 0.3592, 0.3441], ["In", "4h", 0, 0.1811, 0.5]], "relaxed_in": "r²SCAN", "starting_structure": "a calculated one from the Alexandria database"}, "values": {"sites": {"La1": {"Vzz_1e21_V_per_m2": 0.88, "asymmetry": 0.98, "isotope": "139La", "quadrupole_coupling_size_MHz": 4.39, "highest_NQR_line_MHz": 0.842}, "La2": {"Vzz_1e21_V_per_m2": 8.81, "asymmetry": 0.45, "isotope": "139La", "quadrupole_coupling_size_MHz": 43.9, "highest_NQR_line_MHz": 9.21}, "Au1": {"Vzz_1e21_V_per_m2": -8.08, "asymmetry": 0.03, "Vzz_axis": "along c", "isotope": "197Au", "quadrupole_coupling_size_MHz": 107, "highest_NQR_line_MHz": 53.4}, "Au2": {"Vzz_1e21_V_per_m2": 17.2, "asymmetry": 0.23, "Vzz_axis": "at 71° to its shortest bond (to Au)", "isotope": "197Au", "quadrupole_coupling_size_MHz": 228, "highest_NQR_line_MHz": 115}, "Au3": {"Vzz_1e21_V_per_m2": -21.0, "asymmetry": 0.48, "Vzz_axis": "towards a neighbouring Au", "isotope": "197Au", "quadrupole_coupling_size_MHz": 278, "highest_NQR_line_MHz": 144}, "In": {"Vzz_1e21_V_per_m2": -6.01, "asymmetry": 0.2, "isotope": "115In", "quadrupole_coupling_size_MHz": 112, "highest_NQR_line_MHz": 18.6}}}, "ground_state": {"method": "r²SCAN", "program": "dft", "energy_above_hull_meV_per_atom": 42, "magnetic_order": "none"}, "notes_on_the_results": {"notes": ["By Löwdin's projections in the DFT code, Au1's d orbitals hold 9.68 electrons, and dxy + dx²−y² − (dxz + dyz)/2 − dz² is −0.03, with z along the axis of Vzz; Au2's d orbitals hold 9.68 electrons, and dxy + dx²−y² − (dxz + dyz)/2 − dz² is 0.00, with z along the axis of Vzz; Au3's d orbitals hold 9.65 electrons, and dxy + dx²−y² − (dxz + dyz)/2 − dz² is 0.00, with z along the axis of Vzz. These counts move charge from anions to cations, so they compare only between sites with like neighbours, and to about 0.03 electron. A positive imbalance makes Vzz more positive, but uneven p orbitals, which aren't counted, often outweigh it.", "The gradient at Au1, Au2 and Au3 is less sure than the known error says. Those of linear gold(I) were 11 to 38% too small, and those of square-planar gold(III) up to 1.9 mm/s off, most of all where the measured one is near zero.", "At La1, La2 and In, a coarser mesh of k-points may change the gradient by up to a quarter, or by 0.04 × 10²¹ V/m² where it is small.", "Where the asymmetry is near 1, Vzz's sign and axis say little."]}, "run_times": {"this_property": ["r²SCAN single point with electric field gradients (14 atoms, 675 k-points): 2.3 min on 4 vCPUs (Intel Xeon).", "r²SCAN single point with electric field gradients on a coarser k-mesh as a check (14 atoms, 288 k-points): 96 s on 4 vCPUs (Intel Xeon).", "r²SCAN single point (14 atoms, 288 k-points): 27 s on 16 vCPUs (AMD EPYC).", "Together these used 23 vCPU-minutes."]}}